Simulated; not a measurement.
{"formula": "CuHg2GaS4", "space_group": "I-4", "property": "point defect", "of": {"defect": "F on S's site"}, "method": {"name": "HSE06 supercell at one k-point, with the atoms held where r²SCAN left them after a search in PBEsol, and corrected for its size", "program": "VASP 6.6.1, with our DFT code for the band gap and the permittivities, and pydefect 0.10.1 for the correction", "known_error": "Twenty donors' levels were 0.13 eV from measured ones on average, but the eight deeper than 0.1 eV were 0.3 off and the worst 1.2."}, "notes": ["Charges from +1 to −1 were calculated, in a supercell of 48 atoms whose images lie 10.5 Å apart. There, at one mean-value k-point, away from Γ, VASP relaxed nine defect structures with PBEsol, and then, with r²SCAN, the best at each charge that the defect held. A relaxation stops, often at its first step in the second functional, once it is predicted to gain under 4 meV more in the first or 8 meV in the second, and that gain is counted. One that runs out of steps may have up to 50 meV left. The size correction (after Kumagai and Oba) uses a static permittivity of 16 to 21 by axis, from our DFT code's perturbation theory with r²SCAN. That functional gives this crystal a direct gap of only 0.18 eV, so the permittivity is a rough one, from a coarse k-mesh that avoids the points of high symmetry.", "A shallow level's depth isn't the hybrid's own, since the model takes its mass and permittivity from the study in r²SCAN.", "The remaining notes are on the crystal's structure and ground state.", "r²SCAN puts Cu's and Ag's filled d levels too high, so such a compound's gap is typically 0.6 to 1.1 eV too narrow, and can close."], "caution": "Some of these results are doubtful; see the notes after them.", "values": {"host_band_gap_eV": 0.98, "stable_charges": [1, 0], "transition_levels": [{"charges": "+1/0", "above_valence_band_eV": 0.98, "below_conduction_band_eV": 0.0, "kind": "shallow donor"}]}, "structure": {"cell": {"a": 5.661, "c": 10.972}, "sites": [["Cu", "2a", 0, 0, 0], ["Hg", "2b", 0, 0, 0.5], ["Hg", "2c", 0, 0.5, 0.25], ["Ga", "2d", 0, 0.5, 0.75], ["S", "8g", 0.2075, 0.2506, 0.8758]], "relaxed_in": "r²SCAN", "starting_structure": "a calculated one from the Alexandria database"}, "ground_state": {"method": "r²SCAN", "program": "our DFT code", "energy_above_hull_meV_per_atom": 17, "magnetic_order": "none"}, "notes_on_the_results": {"notes": ["VASP then ran HSE06 on three of the defect's structures and on the perfect cell, with the atoms held. Those are the states that were stable in r²SCAN or might become so, and the hybrid hasn't tested any other charge. The valence-band top is the perfect cell's highest level, moved by r²SCAN's step from its k-point to the true top, and the gap of 1.0 eV is HSE06's by our DFT code. These values leave out spin–orbit coupling, which narrows the ground state's gap by 0.04 eV.", "As the Fermi level rises through the gap, the defect's charge goes from +1 to 0. (+1/0) is shallow: no deeper state of its electron was found, and a hydrogen-like model with a calculated band mass of 0.088 free-electron masses binds it by under 0.01 eV. No negative state was found to be stable in the gap (though the crossing (+1/−1) lies only 0.11 eV inside the conduction band).", "Counting from the valence-band top, the study from r²SCAN's energies, in the same gap, has (+1/−1) at 0.91 eV.", "At a charge of +1, it has 1 Ga at 1.83 Å, where S had 1 Cu at 2.29 Å, 1 Ga at 2.30 Å and 2 Hg at 2.57 Å (of which 1 Cu is now 3.35 Å away and 2 Hg are now 3.03 Å away), and lies 0.6 Å off the site.", "With so narrow a gap in r²SCAN the bands are far from parabolic, so the band mass is rough, and so is a shallow level's depth. Only the nearest neighbours are listed, so longer bonds may be left out."]}, "run_times": {"this_property": ["Our DFT code, r²SCAN single point (8 atoms, 4×4×4 k-mesh): 7 s on 4 vCPUs (AMD EPYC).", "Our DFT code, HSE06 single point, 2 runs (8 atoms, 5×5×5 k-mesh): 52 to 75 s each on 16 vCPUs (AMD EPYC).", "Our DFT code, HSE06 single point with band energies (8 atoms, 5×5×5 k-mesh, bands at 3 k-points): 89 s on 16 vCPUs (AMD EPYC).", "Our DFT code, r²SCAN single point with band energies (8 atoms, 5×5×5 k-mesh, bands at 4 k-points): 8 s on 4 vCPUs (AMD EPYC).", "Our DFT code, r²SCAN DFPT permittivity and Born charges with their ground state (8 atoms, 4×4×4 k-mesh): 1.9 min on 16 vCPUs (AMD EPYC).", "Our DFT code, r²SCAN DFPT Γ-point phonons with their ground state (8 atoms, 4×4×4 k-mesh): 7.2 min on 16 vCPUs (AMD EPYC).", "pydefect, finite-size charge corrections, 11 runs: 2 to 3 s each on 4 vCPUs, summing to 26 s.", "Its runs, timed or not, include those on the perfect crystal, and the semilocal search for the defect's structures."]}}